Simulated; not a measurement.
{"defect": "a dangling bond on In, backed by two P and one O", "passivant": "Si in place of the In", "place": "0.3 Å into the InP from interface 2, the lower cation-terminated (001) face of InP under Al₂O₃", "stack": "Al₂O₃ on In-terminated InP(001)", "series": ["one dangling bond's passivants (at H122, a dangling bond on In, backed by two P and one O) in a stack of Al₂O₃ on In-terminated InP(001), by the passivant", "Si in place of the In on the dangling bonds in a stack of Al₂O₃ on In-terminated InP(001)"], "model": "The clean cell has 262 atoms and is 11.8 × 11.8 Å in the plane. It repeats 19 Å of InP and 13 Å of amorphous Al₂O₃, with no vacuum. The cell is a periodic stack of 19 Å of InP(001), at its own r²SCAN lattice in the plane, and 13 Å of amorphous Al₂O₃, of about 3.2 g/cm³. The channel's two faces have 34 In–O and 2 In–H bonds. The film has just enough oxygen to close every shell. The learned potentials NEP89 and PET-MAD melted the film and cooled it over about 140 ps, with restraints that kept the faces' chosen bonds, the layers and a small dipole, and kept it from crystallising. It was chosen from several such quenches for a clean gap and a weak field in the channel, in r²SCAN, as Al₂O₃ on cation-terminated In₀.₅Ga₀.₅As(001), whose elements were then changed. r²SCAN made and undid 12 defects in it, to let it settle, and relaxed its atoms and its period. A real interface has many local structures, and this is only one model. The disorder of so small a cell leaves a built-in field of about 0.5 V/nm in the film, in HSE06, which shifts its levels with depth.", "method": "Plane-wave PAW DFT in our DFT code, with waves that fade out about a cutoff of 510 eV and end at 561, the one k-point (¼, ¼, ¼) and 0.01 eV of Gaussian smearing. The meta-GGA r²SCAN and the screened hybrid HSE06 each relaxed all the atoms, at a fixed lattice. The learned potential PET-MAD, which knows no charge, relaxed 9 starts of the bare defect and 54 with the passivant, and proposed their forms. Rough neutral single points, and then the relaxed states' orbitals, suggested which charges could be stable with the Fermi level between about -1.3 and 2.9 eV on HSE06's scale below. No charge past ±4 was tried, nor past ±2 in a cell that differs from the clean one only by an O atom or an added H. r²SCAN relaxed the likeliest forms, and any that were built by rule, with the charge +1 or 0 when bare and +2, +1, 0, −1, −2, −3 or −4 with the passivant. HSE06 relaxed the lowest of them, and further starts. Each charge's lowest state was then solved again with a free spin and a search for lower electronic states. A charge counts only if it stays at the defect, and its periodic images are removed by this study's own solution of Komsa and Pasquarello's model for layered dielectrics. The single points are only of the charges that HSE06 holds. So small a cell can't show a shallow level. A layer's band edges are calculated apart, in the same functional on a k-mesh, and lined up by the potential at its inner atoms. They are the bulk material's, and lack a thin layer's confinement, though a monolayer's are those of the lone sheet. A crystal's have r²SCAN's shift from spin–orbit coupling, which nothing else has, and a glass's lie in the tails of its bands. No energy has vibrations or temperature.", "known_errors": "Against 10 measured activation energies of H₂'s reaction with dangling bonds and of the H's loss, with zero-point terms, HSE06 was 0.35 eV off on average (16% of their size). That missed our marks, but beat predicting no change between like cases. The others' mean misses were: HISS 0.36 eV (17%), r²SCAN 0.39 eV (18%). At the Si and Ge of a channel, its barriers counted from H₂ in the gas were on average 0.33 eV too low (21%), and its energies to free an H atom 0.48 eV too high (18%). Some of the measured barriers count from H₂ dissolved in the oxide, which could move that first error by 0.1 eV (6%) either way. Those are all in Si, SiGe, SiC or SiO₂, and no other material's, passivant's or step's energy was checked. r²SCAN's anharmonic X–H stretches were on average 2.6% from 12 measured ones, some of them on free surfaces. That failed our check, as it did no better between like cases than predicting no change. Against 10 measured levels of dangling bonds at Si and SiC under SiO₂, HSE06 was 0.58 eV off on average (28% of the gap). That failed our check, as it did no better between like cases than predicting no change. On Si its +1/0 levels were on average 0.31 eV too low (28%), and its 0/−1 levels 0.13 eV too high (12%). On SiC those of a C adatom over a second-layer C, which may not be the measured centre, were 2.01 eV too high (62%). Against 46 measured levels of main-group defects in bulk crystals, placed in the middle of such stacks' channels, HSE06 gave a value for 43, and was 0.13 eV off on average (7% of the gap). That missed our marks, but beat predicting no change between like cases. Against 24 measured levels of transition metals placed likewise, HSE06 was 0.18 eV off on average (13% of the gap). That passed our check. Against 9 measured levels in insulators, which are less surely assigned, HSE06 gave a value for 7, and was 0.54 eV off on average (8% of the insulator's calculated gap), mostly too low. That missed our marks, but beat predicting no change between like cases. Against 36 measured valence offsets at insulators, HSE06 was 0.73 eV off on average (36% of their size), mostly too low. That missed our marks, but beat predicting no change between like cases. HSE06's isotropic hyperfine couplings were a median of 22% from 9 measured ones. That missed our marks, but beat predicting no change between like cases. This stack's HSE06 barrier for electrons from the valence edge of InP into amorphous Al₂O₃, as a mean over its interfaces, is 0.16 eV (4%) over the median of 2 laboratories' measurements, which span 0.6 eV. A 4×4 k-mesh moved r²SCAN's formation energies of seven defects by up to 0.03 eV (about 1%) in a stack on Si that is 12 Å wide, and a Si vacancy's by 0.18 eV (about 5%) in one of 11 Å. The search for forms had one round unless the method says two, and it can miss a lower one, above all in a glass. After one round, a harder search put some charge over 0.1 eV lower in r²SCAN in 18 of 70 random defects, by 0.55 eV on average (19% of those formation energies) and up to 1.3. After two, a third round did so in 8 of 50 others, by 0.47 eV on average (23% of those formation energies) and up to 1.0. A state with fewer than two unpaired electrons had our DFT code's light search for lower electronic states, and its standard one lowered none of 180 such states. In 139 defects, VASP's r²SCAN levels on the same structures differed by 0.02 eV on average (0.8% of the first layer's HSE06 gap). In 73 cases drawn at random, a wider search from another seed found a passivated form over 0.1 eV lower in r²SCAN for 21, by up to 3.44 eV (74% of its binding energy). In 69 cases, VASP's r²SCAN binding energy on the same structures differed by 0.03 eV on average (0.5%).", "notes": ["Where a charge has rebonded, that goes into its binding and reaction energies too.", "At a level outside the gap of InP, one of the two charges would in time give its carrier to those bands. It stays at the defect here, since this thin cell's gap is wider or its own atoms hold it.", "Bare: In HSE06's charge +1 every held start rebonded, so that the defect left the site at which it was made, or spread into the glass. A level to a charge that stayed includes that rearrangement, which needn't be undone when the carrier returns.", "With the passivant: In HSE06's charge −2 every held start rebonded, so that the defect left the site at which it was made, or spread into the glass. A level to a charge that stayed includes that rearrangement, which needn't be undone when the carrier returns."], "conventions": "Edges, levels and orbitals count from each functional's own valence edge of InP, where that layer comes nearest to the bare defect. A built-in field makes that edge vary with depth, which moves any energy that changes the charge. A binding energy is what it takes to remove the passivant, and a reaction energy is negative where passivation gives energy off. A solid element has its r²SCAN structure, a dense k-mesh, and no spin unless it's Cr, Mn, Fe, Co or Ni. A hybrid's energy for a metal is a doubtful zero, as the program often warned there of an unstable state, and its search lowered Co and Ni by 0.1 to 0.3 eV an atom. An energy at an edge or at mid-gap has the Fermi level there in InP, and each defect in its lowest held charge. Atoms keep their numbers in the clean stack, added ones follow those, and z runs across the layers. Each near atom is at its periodic image nearest the defect, so a bond may cross the cell's edge. An IAO charge is an atom's charge in our DFT code's intrinsic atomic orbitals.", "band_edges_eV": {"HSE06": {"InP": {"valence": 0.0, "conduction": 1.32}, "amorphous Al₂O₃": {"valence": -1.31, "conduction": 4.13}}, "HISS": {"InP": {"valence": 0.0, "conduction": 1.7}, "amorphous Al₂O₃": {"valence": -1.76, "conduction": 4.75}}, "TASK": {"InP": {"valence": 0.0, "conduction": 1.78}, "amorphous Al₂O₃": {"valence": -0.84, "conduction": 5.28}}, "r²SCAN": {"InP": {"valence": 0.0, "conduction": 1.0}, "amorphous Al₂O₃": {"valence": -0.76, "conduction": 3.61}}, "G₀W₀ from HSE06, in the bulk crystal, on HSE06's scale, with no like correction to the defect's levels": {"known_error": "G₀W₀'s edges aren't shown to be better than the hybrids'. It has no vertex terms or vibrations, its gap of Si is 1.41 eV, or 26% over the 1.12 measured at room temperature, and a start from r²SCAN made seven crystals' gaps 6 to 15% narrower.", "InP": {"valence": -0.57, "conduction": 0.9}}}, "reaction_energy_at_mid-gap_eV": {"exchanging atoms with Si and tetragonal In": {"HSE06": -0.17, "HISS": -0.07, "r²SCAN": -0.05}}, "effect on the gap of InP": {"bare, it has the charge +1 across the gap, as a fixed charge or an ionised donor; with the passivant, it has a deep level in the gap": ["HSE06", "HISS", "r²SCAN"], "bare, it has a deep level in the gap, with a charge that has rebonded; with the passivant, it has a deep level in the gap": ["TASK"]}, "lowest_held_charges_as_the_Fermi_level_rises_through_that_gap": {"bare": {"HSE06": ["+1"], "HISS": ["+1"], "TASK": ["+1", "0", "−1"], "r²SCAN": ["+1"]}, "passivated": {"HSE06": ["+2", "+1", "0"], "HISS": ["+2", "+1", "0"], "TASK": ["+2", "+1", "0"], "r²SCAN": ["+2", "+1", "0"]}}, "charge_transition_levels_eV": {"bare": {"+1/0, which are never the lowest together in HSE06": {"HSE06": 1.64, "HISS": 1.91, "TASK": 1.36}, "+1/−1": {"HISS": 1.91, "TASK": 1.46}, "0/−1, which are never the lowest together in HSE06": {"HSE06": 1.57, "HISS": 1.92, "TASK": 1.55}}, "passivated": {"+2/+1": {"HSE06": 0.72, "HISS": 0.84, "TASK": 0.53, "r²SCAN": 0.44}, "+1/0": {"HSE06": 1.15, "HISS": 1.46, "TASK": 1.18, "r²SCAN": 0.93}, "0/−1, which are never the lowest together in HSE06": {"HSE06": 3.4, "HISS": 3.68, "TASK": 3.29, "r²SCAN": 2.96}, "0/−2": {"HSE06": 2.65, "HISS": 2.97, "TASK": 2.53, "r²SCAN": 2.28}}}, "agreement_of_the_functionals": {"all_give_the_reaction_with_the_elements_one_sign": true}, "bare_at_mid-gap_in_HSE06": [{"charge": "+1", "net_spin_moment_mu_B": 0, "atoms": [{"atom": "In2", "bonds_angstrom": {"O118": 2.091, "O121": 2.255, "P9": 2.524, "P10": 2.599}, "bond_angles_degrees": [75.9, 86.0, 103.3, 113.9, 120.5, 147.3], "iao_charge": 0.81, "iao_charge_in_the_clean_stack": 0.62}, {"atom": "In1", "bonds_angstrom": {"O119": 2.056, "O251": 2.12, "P16": 2.565, "P9": 2.567}, "bond_angles_degrees": [82.1, 99.3, 105.7, 109.1, 111.8, 143.7], "iao_charge": 0.88, "iao_charge_in_the_clean_stack": 0.93}, {"atom": "O121", "bonds_angstrom": {"Al258": 1.804, "Al197": 1.807, "In2": 2.255}, "bond_angles_degrees": [89.7, 120.2, 126.7], "iao_charge": -0.87, "iao_charge_in_the_clean_stack": -0.89}], "new_bonds_angstrom": {"In2–O121": 2.26}, "broken_bonds_angstrom": {"In1–O121": 3.06}, "largest_move_of_a_host_atom_angstrom": {"within 5 Å": 0.46, "beyond": 0.31}, "included_correction_for_periodic_images_eV": 0.05}], "passivated_in_HSE06": [{"charge": "+2", "net_spin_moment_mu_B": 0, "atoms": [{"atom": "Si263", "bonds_angstrom": {"O118": 1.583, "P9": 2.203, "P10": 2.219}, "bond_angles_degrees": [113.5, 118.3, 127.5], "iao_charge": 1.01}, {"atom": "O126", "bonds_angstrom": {"Al213": 1.768, "In6": 2.08, "In1": 2.315}, "bond_angles_degrees": [90.3, 126.9, 141.1], "iao_charge": -0.86, "iao_charge_in_the_clean_stack": -0.85}, {"atom": "Al197", "bonds_angstrom": {"O121": 1.764, "O249": 1.767, "O118": 1.805, "O227": 1.808}, "bond_angles_degrees": [100.9, 101.1, 104.1, 108.8, 114.2, 126.2], "iao_charge": 1.36, "iao_charge_in_the_clean_stack": 1.29}, {"atom": "O249", "bonds_angstrom": {"Al197": 1.767, "Al142": 1.841, "Al148": 1.904}, "bond_angles_degrees": [97.6, 117.2, 144.8], "iao_charge": -0.91, "iao_charge_in_the_clean_stack": -0.92}, {"atom": "Al258", "bonds_angstrom": {"O121": 1.754, "O236": 1.757, "O262": 1.768, "O156": 1.778}, "bond_angles_degrees": [88.3, 106.7, 107.9, 110.5, 115.9, 124.9], "iao_charge": 1.34, "iao_charge_in_the_clean_stack": 1.3}], "new_bonds_angstrom": {"In1–O126": 2.32, "P9–Si263": 2.2, "P10–Si263": 2.22, "O118–Si263": 1.58, "Al190–O228": 2.28}, "broken_bonds_angstrom": {"O126–Al197": 3.41, "O249–Al258": 2.62}, "largest_move_of_a_host_atom_angstrom": {"within 5 Å": 1.27, "beyond": 0.33}, "localised_orbitals": [{"eV": 1.16, "spin": "both", "filling": 0.0, "share_on_the_near_atoms": 0.52, "largest_shares": {"Si263": 0.24, "In7": 0.14, "P10": 0.07, "P15": 0.06}}], "included_correction_for_periodic_images_eV": 0.21, "near_atoms_angstrom": {"Si263": [0.38, -0.46, -0.24], "O118": [-0.41, 0.11, -1.49], "P10": [0.66, 0.48], "P9": [-0.64, -2.14, 0.76], "In20": [0.67, 2.11, 2.22], "Al197": [-0.93, -0.72, -3.0], "In17": [-2.3, -0.65, 2.18], "O121": [-0.66, -2.41, -2.57], "P11": [-0.95, 3.53, 0.83], "P25": [-0.77, 0.68, 3.71], "P14": [-3.76, 0.71, 0.54], "In3": [-2.78, 2.68, -0.78], "O249": [0.31, -0.49, -4.24], "In1": [-1.88, -3.7, -1.06], "In21": [3.64, -0.74, 2.17], "In18": [0.78, -3.59, 2.4], "O227": [-2.43, -0.03, -3.75], "O126": [-3.64, -2.36, -1.75], "Al258": [0.47, -3.05, -3.74], "O262": [2.13, -2.47, -3.97], "Al142": [2.05, -0.87, -4.72], "In6": [-5.03, -1.01, -1.0], "Al148": [-0.07, 0.76, -5.63], "O236": [1.13, -4.63, -3.38], "Al213": [-3.75, -3.26, -3.26], "O156": [-0.27, -3.12, -5.35]}}, {"charge": "+1", "net_spin_moment_mu_B": 1, "atoms": [{"atom": "Si263", "bonds_angstrom": {"O118": 1.625, "P9": 2.283, "P10": 2.314}, "bond_angles_degrees": [106.6, 112.4, 118.9], "iao_charge": 0.74}, {"atom": "O126", "bonds_angstrom": {"Al213": 1.761, "In6": 2.083, "In1": 2.351}, "bond_angles_degrees": [90.1, 128.3, 140.0], "iao_charge": -0.86, "iao_charge_in_the_clean_stack": -0.85}, {"atom": "Al197", "bonds_angstrom": {"O121": 1.767, "O118": 1.775, "O249": 1.776, "O227": 1.816}, "bond_angles_degrees": [100.7, 101.8, 103.3, 109.2, 115.9, 124.4], "iao_charge": 1.35, "iao_charge_in_the_clean_stack": 1.29}, {"atom": "O249", "bonds_angstrom": {"Al197": 1.776, "Al142": 1.834, "Al148": 1.888}, "bond_angles_degrees": [98.2, 117.2, 143.9], "iao_charge": -0.91, "iao_charge_in_the_clean_stack": -0.92}, {"atom": "Al258", "bonds_angstrom": {"O121": 1.745, "O236": 1.759, "O262": 1.769, "O156": 1.783}, "bond_angles_degrees": [88.0, 105.9, 107.7, 109.4, 116.8, 126.4], "iao_charge": 1.34, "iao_charge_in_the_clean_stack": 1.3}], "new_bonds_angstrom": {"In1–O126": 2.35, "P9–Si263": 2.28, "P10–Si263": 2.31, "O118–Si263": 1.62, "Al197–O249": 1.78}, "broken_bonds_angstrom": {"O126–Al197": 3.42, "O249–Al258": 2.62}, "largest_move_of_a_host_atom_angstrom": {"within 5 Å": 1.27, "beyond": 0.22}, "hirshfeld_spins": {"Si263": 0.51, "P10": 0.09, "P9": 0.08}, "hyperfine_couplings_MHz": [{"atom": "Si263", "isotope": "Si-29", "isotropic": -554.5, "principal_values": [-664.6, -500.1, -498.9]}, {"atom": "In20", "isotope": "In-115", "isotropic": 293.0, "principal_values": [278.2, 281.6, 319.1]}, {"atom": "P10", "isotope": "P-31", "isotropic": 174.7, "principal_values": [145.1, 152.9, 226.2]}, {"atom": "In17", "isotope": "In-115", "isotropic": 200.1, "principal_values": [186.5, 189.0, 224.9]}], "localised_orbitals": [{"eV": 0.06, "spin": "up", "filling": 1.0, "share_on_the_near_atoms": 0.8, "largest_shares": {"Si263": 0.4, "P10": 0.11, "P9": 0.1, "O118": 0.06}}], "included_correction_for_periodic_images_eV": 0.05}, {"charge": "0", "net_spin_moment_mu_B": 0, "atoms": [{"atom": "Si263", "bonds_angstrom": {"O118": 1.622, "P9": 2.328, "P10": 2.401, "In20": 2.802}, "bond_angles_degrees": [61.2, 107.5, 115.9, 117.8, 119.0, 128.6], "iao_charge": 0.66}, {"atom": "O126", "bonds_angstrom": {"Al213": 1.755, "In6": 2.084, "In1": 2.353}, "bond_angles_degrees": [90.4, 129.5, 138.5], "iao_charge": -0.86, "iao_charge_in_the_clean_stack": -0.85}, {"atom": "Al197", "bonds_angstrom": {"O118": 1.753, "O121": 1.759, "O249": 1.786, "O227": 1.832}, "bond_angles_degrees": [99.9, 102.4, 107.6, 109.8, 112.7, 123.8], "iao_charge": 1.36, "iao_charge_in_the_clean_stack": 1.29}, {"atom": "O249", "bonds_angstrom": {"Al197": 1.786, "Al142": 1.838, "Al148": 1.885}, "bond_angles_degrees": [98.0, 117.1, 144.4], "iao_charge": -0.91, "iao_charge_in_the_clean_stack": -0.92}, {"atom": "Al258", "bonds_angstrom": {"O121": 1.74, "O236": 1.762, "O262": 1.771, "O156": 1.789}, "bond_angles_degrees": [87.7, 105.7, 107.0, 109.6, 117.6, 126.4], "iao_charge": 1.35, "iao_charge_in_the_clean_stack": 1.3}], "new_bonds_angstrom": {"In1–O126": 2.35, "P9–Si263": 2.33, "P10–Si263": 2.4, "In20–Si263": 2.8, "O118–Si263": 1.62, "Al197–O249": 1.79}, "broken_bonds_angstrom": {"O126–Al197": 3.42, "O249–Al258": 2.62}, "largest_move_of_a_host_atom_angstrom": {"within 5 Å": 1.27, "beyond": 0.35}, "localised_orbitals": [{"eV": 0.62, "spin": "both", "filling": 1.0, "share_on_the_near_atoms": 0.69, "largest_shares": {"Si263": 0.26, "P10": 0.12, "P9": 0.08, "In20": 0.06}}], "included_correction_for_periodic_images_eV": -0.02}, {"charge": "−1", "net_spin_moment_mu_B": 1, "atoms": [{"atom": "Si263", "bonds_angstrom": {"P9": 2.327, "P10": 2.334}, "bond_angles_degrees": [110.2], "iao_charge": 0.09}], "new_bonds_angstrom": {"In3–O118": 2.15, "P9–Si263": 2.33, "P10–Si263": 2.33, "O118–Al225": 2.1}, "largest_move_of_a_host_atom_angstrom": {"within 5 Å": 0.87, "beyond": 0.31}, "hirshfeld_spins": {"Si263": 0.54}, "hyperfine_couplings_MHz": [{"atom": "Si263", "isotope": "Si-29", "isotropic": -228.9, "principal_values": [-369.5, -160.2, -157.0]}, {"atom": "In5", "isotope": "In-115", "isotropic": 215.2, "principal_values": [196.8, 198.4, 250.4]}, {"atom": "In18", "isotope": "In-115", "isotropic": 210.9, "principal_values": [201.2, 205.0, 226.4]}, {"atom": "In21", "isotope": "In-115", "isotropic": 205.9, "principal_values": [194.1, 197.8, 225.7]}], "localised_orbitals": [{"eV": 0.92, "spin": "up", "filling": 1.0, "share_on_the_near_atoms": 0.84, "largest_shares": {"Si263": 0.47}}, {"eV": 2.42, "spin": "down", "filling": 0.0, "share_on_the_near_atoms": 0.49, "largest_shares": {"Si263": 0.24, "In5": 0.05}}], "included_correction_for_periodic_images_eV": 0.04}, {"charge": "−2", "net_spin_moment_mu_B": 0, "atoms": [{"atom": "Si263", "bonds_angstrom": {"P10": 2.384, "P9": 2.391, "In5": 2.809}, "bond_angles_degrees": [98.7, 100.8, 105.5], "iao_charge": -0.03}, {"atom": "In5", "bonds_angstrom": {"O125": 2.121, "P12": 2.671, "P13": 2.675, "Si263": 2.809}, "bond_angles_degrees": [95.5, 105.4, 107.8, 109.3, 113.3, 122.3], "iao_charge": 0.55, "iao_charge_in_the_clean_stack": 0.86}, {"atom": "O120", "bonds_angstrom": {"Al220": 1.721, "In8": 2.011}, "bond_angles_degrees": [111.3], "iao_charge": -0.94, "iao_charge_in_the_clean_stack": -0.9}], "new_bonds_angstrom": {"In5–Si263": 2.81, "P9–Si263": 2.39, "P10–Si263": 2.38, "O118–Al225": 2.06}, "broken_bonds_angstrom": {"In5–O120": 3.0}, "largest_move_of_a_host_atom_angstrom": {"within 5 Å": 0.99, "beyond": 0.33}, "localised_orbitals": [{"eV": 1.3, "spin": "both", "filling": 1.0, "share_on_the_near_atoms": 0.75, "largest_shares": {"Si263": 0.39, "In5": 0.12, "P10": 0.07}}], "included_correction_for_periodic_images_eV": 0.21}], "higher_forms_with_the_passivant": {"charge +2": {"r²SCAN": [{"eV_higher": 0.37, "net_spin_moment_mu_B": 0, "new_bonds_angstrom": {"In7–O128": 2.26, "P9–Si263": 2.2, "P10–Si263": 2.19, "O118–Si263": 1.61}, "broken_bonds_angstrom": {"In3–O118": 3.03, "In7–P10": 4.44}}]}, "charge +1": {"r²SCAN": [{"eV_higher": 0.08, "net_spin_moment_mu_B": 1, "new_bonds_angstrom": {"In1–O126": 2.33, "P9–Si263": 2.26, "P10–Si263": 2.29, "O118–Si263": 1.61, "Al190–O228": 2.23, "Al197–O249": 1.78}, "broken_bonds_angstrom": {"In3–O118": 3.44, "O126–Al197": 3.39, "O249–Al258": 2.63}}, {"eV_higher": 0.65, "net_spin_moment_mu_B": 1, "new_bonds_angstrom": {"P9–Si263": 2.29, "P10–Si263": 2.42, "O118–Si263": 1.64}, "broken_bonds_angstrom": {"In3–O118": 3.24}}, {"eV_higher": 0.71, "net_spin_moment_mu_B": 1, "new_bonds_angstrom": {"P9–Si263": 2.28, "P10–Si263": 2.28, "O118–Si263": 1.66}, "broken_bonds_angstrom": {"In3–O118": 3.04, "In7–P10": 4.3}}]}, "charge 0": {"HSE06": [{"eV_higher": 0.04, "net_spin_moment_mu_B": 0, "new_bonds_angstrom": {"In1–O126": 2.38, "P9–Si263": 2.36, "P10–Si263": 2.39, "O118–Si263": 1.66, "Al197–O249": 1.78}, "broken_bonds_angstrom": {"O126–Al197": 3.46, "O249–Al258": 2.62}}], "r²SCAN": [{"eV_higher": 0.58, "net_spin_moment_mu_B": 0, "new_bonds_angstrom": {"P9–Si263": 2.41, "O118–Si263": 1.68}, "broken_bonds_angstrom": {"In3–O118": 3.28}}, {"eV_higher": 2.01, "net_spin_moment_mu_B": 0, "new_bonds_angstrom": {"P9–Si263": 2.26, "P10–Si263": 2.28}}]}}, "charges_tried_and_not_held_with_the_passivant": {"r²SCAN": {"−3": "an electron lay in the stack's own empty states, wholly or in part", "−4": "an electron lay in the stack's own empty states, wholly or in part"}}, "run_times": ["r²SCAN relaxation in our DFT code, 4 runs (261 to 262 atoms): 101 to 532 s each on 16 vCPUs (AMD EPYC, Intel Xeon).", "search of the defect's forms with the learned potential PET-MAD, 3 runs (261 atoms): 156 to 359 s each on 16 vCPUs (Intel Xeon).", "r²SCAN single point with a search for lower states in our DFT code, 2 runs (261 to 262 atoms): 168 to 282 s each on 16 vCPUs (AMD EPYC, Intel Xeon 6975P-C).", "r²SCAN rough single points on the proposed forms in our DFT code, 5 runs (261 atoms): 28 to 140 s each on 16 vCPUs (AMD EPYC).", "HSE06 relaxation in our DFT code, 3 runs (261 to 262 atoms): 233 to 977 s each on 32 vCPUs (AMD EPYC, AMD EPYC 9755, Intel Xeon).", "HSE06 single point with a search for lower states in our DFT code (262 atoms): 54 s on one H200.", "HSE06 relaxation in our DFT code, 8 runs (261 atoms): 19 to 44 s each on one H100.", "HSE06 single point with a search for lower states in our DFT code, 8 runs (261 atoms): 46 to 65 s each on one H100.", "HISS single point with a search for lower states in our DFT code, 8 runs (261 atoms): 60 to 90 s each on one H100.", "HISS single point with a search for lower states in our DFT code (262 atoms): 61 s on one H200.", "TASK single point with a search for lower states in our DFT code, 8 runs (261 atoms): 14 to 24 s each on one H100.", "TASK single point with a search for lower states in our DFT code (262 atoms): 163 s on 16 vCPUs (AMD EPYC).", "r²SCAN relaxation in our DFT code, 31 runs (261 to 262 atoms): 12 to 37 s each on one H100.", "r²SCAN single point with a search for lower states in our DFT code, 8 runs (261 atoms): 14 to 23 s each on one H100."]}